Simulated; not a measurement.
{"formula": "Ru2ZrGe", "space_group": "Fm-3m", "property": "electronic permittivity and Born charges", "method": {"name": "HSE06 perturbation theory, with the ions held, on the structure from r²SCAN", "program": "dft", "known_error": "In our tests of HSE06 on 19 crystals without moments, the electronic permittivity was typically 2% from the measured one, and at worst 35% too low."}, "notes": ["The indices and the reflectance, at normal incidence, hold well below the gap and above the vibrations, and the polarisability is by Clausius and Mossotti's relation.", "The structure's stability wasn't tested in HSE06.", "The remaining notes are on the crystal's structure and ground state.", "In an intermetallic compound, boride, carbide or silicide of a transition metal, the gap in r²SCAN can be too wide as well as too narrow."], "caution": "Some of these results are doubtful; see the notes after them.", "values": {"electronic_permittivity": 22.8, "refractive_index": 4.77, "principal_refractive_indices": [4.772, 4.772, 4.772], "birefringence": 0.0, "reflectance_below_the_gap": 0.427, "electronic_polarisability_Å3_per_formula_unit": 12.8, "electronic_permittivity_tensor": [[22.8, 0, 0], [0, 22.8, 0], [0, 0, 22.8]], "born_charges_e": [{"site": "Ru", "mean": -5.09}, {"site": "Zr", "mean": 5.78}, {"site": "Ge", "mean": 4.4}]}, "structure": {"cell": {"a": 6.245}, "sites": [["Ru", "8c", 0.25, 0.25, 0.25], ["Zr", "4a", 0, 0, 0], ["Ge", "4b", 0.5, 0.5, 0.5]], "relaxed_in": "r²SCAN", "starting_structure": "a calculated one from the Materials Project"}, "ground_state": {"method": "r²SCAN", "program": "dft", "energy_above_hull_meV_per_atom": 0, "magnetic_order": "none"}, "notes_on_the_results": {"notes": ["Where the gap without exact exchange is narrow or closed, as it is here, HSE06's electronic permittivity can be far off."]}, "run_times": {"this_property": ["HSE06 single point (4 atoms, 5×5×5 k-mesh): 8 s on 16 vCPUs (AMD EPYC).", "HSE06 DFPT permittivity and Born charges with their ground state (4 atoms, 5×5×5 k-mesh, 8×8×8 non-uniform k-mesh for the field's response in a reduced basis, 3×3×3 k-mesh for the exact exchange in that response): 73 s on 16 vCPUs (AMD EPYC).", "Together these used 22 vCPU-minutes."]}}